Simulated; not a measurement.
{"formula": "Ba5AsI5", "space_group": "C2/m", "property": "Bader charges", "method": {"name": "r²SCAN+rVV10, with Bader's analysis of the density", "program": "our DFT code", "known_error": "In our tests on over 100 crystals, our DFT code's and VASP's mean charges of an element differed by 0.01 e in the median, and by about 0.3 e at most, in perchlorates, where our DFT code's match a calculation with all the electrons."}, "notes": ["Sites are numbered by element in the order of the structure's list, and are given only where an element's atoms differ by 0.05 e or more.", "A Bader charge is not an oxidation state: in a salt it's usually smaller, and in an alloy it also counts how the atoms share the space.", "Our own script averages the atoms' charges, and gives any maximum of the density on a bond between two like atoms of a non-metal or metalloid to those atoms.", "Electrons between the atoms, as in an electride, count as an atom's unless the density has a maximum there.", "The values leave out spin–orbit coupling."], "structure": {"cell": {"a": 15.266, "b": 6.86, "c": 9.778, "beta": 109.06}, "sites": [["Ba", "2a", 0, 0, 0], ["Ba", "4i", 0.3411, 0, 0.1486], ["Ba", "4i", 0.3468, 0, 0.6906], ["As", "2b", 0, 0.5, 0], ["I", "2d", 0, 0.5, 0.5], ["I", "4i", 0.1577, 0, 0.8121], ["I", "4i", 0.172, 0, 0.3415]], "relaxed_in": "r²SCAN+rVV10", "starting_structure": "a calculated one from the Alexandria database"}, "values": {"mean_charges_e": {"Ba": 1.28, "As": -2.02, "I": -0.88}, "charges_of_unlike_sites_e": {"Ba1": 1.27, "Ba2": 1.26, "Ba3": 1.31, "I1": -0.82, "I2": -0.91, "I3": -0.88}, "mean_basin_volumes_Å3": {"Ba": 30.9, "As": 49.9, "I": 54.7}}, "ground_state": {"method": "r²SCAN+rVV10", "program": "our DFT code", "energy_above_hull_meV_per_atom": 29, "magnetic_order": "none"}, "run_times": {"this_property": ["Our DFT code, r²SCAN+rVV10 single point with Bader charges (11 atoms, 200 k-points): 36 s on 16 vCPUs (Intel Xeon)."]}}